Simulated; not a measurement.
{"formula": "La2YScTe4", "space_group": "P2/m", "property": "relaxed structure and formation energy", "method": {"name": "r²SCAN+rVV10", "program": "dft"}, "notes": ["A learned potential took the relaxation's first steps, and DFT finished it. No distortion of lower symmetry was looked for, except any that an order of spins or orbitals brings, so the crystal may be unstable against one.", "The values with spin–orbit coupling rest on a further run, with no atom moved. All the others leave it out.", "The hull is built from a list of measured and predicted phases of these elements, in the same method. Most of those were relaxed by a learned potential and then loosely by DFT, which in a few left the potential's cell as it was.", "In our tests the cohesive energies of 22 transition metals missed by 0.4 eV per atom on average, and a compound carries its elements' errors in proportion.", "The states at the Fermi level are averaged over about 0.1 eV.", "A label such as La1 counts that element's sites, in the structure's order.", "Our list of phases has no other structure of this formula, so none was compared."], "structure": {"cell": {"a": 7.559, "b": 4.373, "c": 7.748, "beta": 109}, "sites": [["La", "1a", 0, 0, 0], ["La", "1e", 0.5, 0.5, 0], ["Y", "1f", 0, 0.5, 0.5], ["Sc", "1g", 0.5, 0, 0.5], ["Te", "2m", 0.2497, 0, 0.7279], ["Te", "2n", 0.2657, 0.5, 0.2765]], "relaxed_in": "r²SCAN+rVV10", "before_relaxation": {"source": "a calculated one from the Alexandria database", "space_group": "P2/m", "cell": {"a": 7.615, "b": 4.365, "c": 7.788, "beta": 108.78}, "sites": [["La", "1a", 0, 0, 0], ["La", "1e", 0.5, 0.5, 0], ["Y", "1f", 0, 0.5, 0.5], ["Sc", "1g", 0.5, 0, 0.5], ["Te", "2m", 0.2501, 0, 0.7289], ["Te", "2n", 0.2659, 0.5, 0.276]]}}, "values": {"formation_energy_eV_per_atom": -1.619, "energy_above_hull_meV_per_atom": 37, "cohesive_energy_eV_per_atom": 5.0, "band_gap_eV": 0.0, "states_at_fermi_level_per_eV_per_atom": 0.64, "unenhanced_sommerfeld_coefficient_mJ_per_K2_per_mol_of_atoms": 1.52, "density_g_per_cm3": 6.32, "volume_Å3_per_atom": 30.27, "magnetic_order": "none", "formation_energy_with_spin_orbit_eV_per_atom": -1.611, "band_gap_with_spin_orbit_eV": 0.0, "states_at_fermi_level_with_spin_orbit_per_eV_per_atom": 0.64, "dimensions_of_bonding": 3, "is_polar": false, "nearest_neighbours_Å": {"Sc–Te": 2.98, "Y–Te": 3.05, "La–Te": 3.19}, "neighbours": {"La1": "6 Te at 3.26 Å [LaTe₆ octahedron, angles 84 to 96°]", "La2": "6 Te at 3.19 Å [LaTe₆ octahedron, angles 84 to 96°]", "Y": "6 Te at 3.05 Å [YTe₆ octahedron, angles 86 to 94°]", "Sc": "6 Te (2 at 2.98 and 4 at 2.99 Å) [ScTe₆ octahedron, angles 86 to 94°]", "Te1": "1 Sc at 2.98 Å, 2 Y at 3.05 Å and 3 La (2 at 3.19 and 1 at 3.26 Å)", "Te2": "2 Sc at 2.99 Å, 1 Y at 3.05 Å and 3 La (1 at 3.19 and 2 at 3.26 Å)"}, "lowest_mixture_of_other_formulas": [{"formula": "LaTe", "space_group": "Fm-3m", "share_of_atoms": 0.5, "formation_energy_eV_per_atom": -1.842, "structure_is_from": "the Materials Project"}, {"formula": "ScTe", "space_group": "P6_3/mmc", "share_of_atoms": 0.25, "formation_energy_eV_per_atom": -1.363, "structure_is_from": "the Materials Project"}, {"formula": "YTe", "space_group": "P6_3/mmc", "share_of_atoms": 0.25, "formation_energy_eV_per_atom": -1.578, "structure_is_by_analogy": true}], "energy_above_that_mixture_meV_per_atom": 37}, "notes_on_the_results": {"notes": ["Through its 6 Te, La1 shares edges with 6 La, 4 Y and 2 Sc, and corners with 6 Sc. Through its 6 Te, La2 shares edges with 6 La, 2 Y and 4 Sc, and corners with 6 Y. Through its 6 Te, Y shares edges with 6 La, 2 Y and 4 Sc, and corners with 6 La. Through its 6 Te, Sc shares edges with 6 La, 4 Y and 2 Sc, and corners with 6 La.", "The formation energy is relative to double hcp La, hcp Y (ferromagnetic in r²SCAN+rVV10, unlike the real metal; the moments lower that metal by about 40 meV per Y atom), hcp Sc (ferromagnetic in r²SCAN+rVV10, unlike the real metal; the moments lower that metal by about 40 meV per Sc atom) and trigonal Te.", "The YTe in the mixture lies 35 meV per atom below a measured form, which is in space group Fm-3m (COD 9008769).", "No lower state came from starting with parallel or opposed spins."], "on_the_method": {"known_error": "On compounds with a large volume per atom in our tests, it missed measured formation enthalpies by 0.06 eV per atom and volumes by 1.7% on average. Its competing phases and elements may have used any of our builds. Put on one zero, their energies agreed within 0.13 meV per atom in nine of ten, but about one magnetic run in fifty ended in another state."}}, "run_times": {"relaxation_and_ground_state": ["The learned potential PET-MAD, first guess at the structure, which DFT may not use (8 atoms): 9 s on 4 vCPUs (Intel Xeon).", "r²SCAN+rVV10 single point, 3 runs (8 atoms): from 12 s (140 k-points, light settings) to 14 s (36 k-points, spin-polarised) on 4 vCPUs (AMD EPYC), summing to 39 s.", "r²SCAN+rVV10 single point, 8 runs: from 7 s (8 atoms, 140 k-points, spin-polarised, light settings) to 22 s (16 atoms, 64 k-points, spin-polarised, light settings) on 16 vCPUs (AMD EPYC), summing to 1.9 min.", "r²SCAN+rVV10 relaxation, 2 runs (8 atoms): 11 s (150 k-points, 6 steps) and 18 s (384 k-points, 4 steps) on 16 vCPUs (AMD EPYC).", "r²SCAN+rVV10 single point with band energies (8 atoms, 200 k-points, bands at 269 k-points): 14 s on 16 vCPUs (AMD EPYC).", "r²SCAN+rVV10 single point with density of states (8 atoms, 80 k-points, 640-point k-mesh for the density of states): 10 s on 16 vCPUs (AMD EPYC).", "r²SCAN+rVV10+SOC single point with density of states (8 atoms, 80 k-points, 640-point k-mesh for the density of states): 37 s on 16 vCPUs (AMD EPYC).", "Together these used 57 vCPU-minutes."]}}